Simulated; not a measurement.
{"step": "IrF6* → IrF5* + F*", "face": "IrSi(011)", "about": "Part of a network of reactions for the thermal atomic layer deposition of IrSi on itself. The slab was cut from the crystal at rev-vdW-DF2's lattice (a = 5.556, b = 3.295, c = 6.265 Å), and is 7.4 Å thick, with its lowest 50% of atoms held and Si outermost. In rev-vdW-DF2 it had the lowest surface energy, by only 1 to 3%, of 38 endings of 9 low-index faces that aren't polar, each in its smallest cell, at chemical potentials midway between those of the film's equilibria with its two neighbouring solids. In rev-vdW-DF2's tests of this slab with Cl, CO and an adatom, a finer k-mesh than the energies' moved an energy of adsorption by up to 0.03 eV (1.6%), and more held layers by 0.07 eV (4.1%), where the percentages are of those energies' mean size.", "method": "Plane-wave PAW DFT in our DFT code. rev-vdW-DF2 made the structures and vibrations, from starts that learned potentials proposed, and r²SCAN+rVV10, optB88-vdW and RPBE are single points on those structures. optB88-vdW is close kin to rev-vdW-DF2, so their agreement shows little, and RPBE has no dispersion, so it binds large fragments too weakly. A star marks what is adsorbed. Each fragment is alone in its cell on a clean face, where a film that grows is crowded and rough. Energies are electronic, with no zero-point energy unless they say so. The slab is Ir48Si48, with its lowest 48 atoms held, in a cell of 1.57 nm² by 25 Å, with a dipole correction. Its k-mesh is 2×2 shifted for structures and 2×2 shifted for energies, which are extrapolated from a Gaussian smearing of 0.2 eV. Each energy had a search for lower electronic states. rev-vdW-DF2's also tested for a magnet, and the other methods have spin only where it found one. Wavenumbers are with the slab held still, so by the reduced mass the stretch of a bond to one of its atoms is too low, by up to about half where that atom is much the lighter. Reactants and products are each at their lowest found, and apart, from runs that aren't among those timed here. For a metal complex that any cycle doses, a whole silane, H2, O2, O3 and N2O, that is only among the forms in which it lands from the gas. Free molecules and solids were relaxed in rev-vdW-DF2 too, in cells and meshes of their own, and each method has one cutoff for them and the slab. Atoms count as bonded within 1.22 times the sum of their covalent radii plus 0.1 Å, and hollows of different stacking aren't told apart.", "search": "The learned potential PET-MAD began 18 scans and 40 guesses with the bonds half made, and refined the lowest, which it also tried at 24 other places. Another learned potential climbed from 32 copies of the lowest tops. DFT tried 4 of the lowest paths, and a lower one may exist. Moves between sites and conformers are taken to be faster than the step. One calculator jumped between all these structures, which is the likely cause of any warning on its trajectory's energy.", "known_errors": ["Against 15 barriers of small molecules on Ru, Rh, Ir and NiAl, derived from measurements (three are those of functionals that match molecular beams, one of them RPBE), the mean absolute error was 0.41 eV (46% of the mean size) in rev-vdW-DF2, 0.50 (55%) in r²SCAN+rVV10, 0.35 (39%) in optB88-vdW and 0.16 (18%) in RPBE. On average rev-vdW-DF2 put the 7 from the gas 0.56 eV (77%) too low, the 5 splittings on the surface 0.29 eV (31%) too low and the 3 recombinations 0.28 eV (22%) too high. In rev-vdW-DF2, 29 differences between them of over 0.2 eV (0.87 on average) were 58% off, and 86% had the right sign. So rev-vdW-DF2 missed our pass mark (0.2 eV and 25%, with differences under 50% off and 85% right in sign). RPBE met it. Trends between faces are barely tested. No measured case had a halogen, a precursor or a large ligand, or was on Mo or a silicide.", "In all 26 whole reactions that were checked against tabulated enthalpies (of metal halides, carbonyls and RuO₄), all four methods put the way from the gaseous precursor to the film too far uphill, by a mean 1.6 to 1.9 eV a molecule (47% to 57% of the mean size). Their spread doesn't show this error, and how it's shared among the steps is unknown.", "A random 162 steps were searched again on PET-MAD alone, about three times as hard and from another seed. In rev-vdW-DF2 its top was over 0.1 eV lower (about 14% of a typical barrier) in 24, and that much higher in 11. Only 10 of the lower ones were converged saddles that lead to the products, and those were at most 0.5 eV lower.", "As a test of the program alone, VASP made r²SCAN+rVV10 single points on the same structures for 1099 steps of smaller fragments without spin. Its barriers differed from our DFT code's by a mean 0.004 eV (0.6% of their mean size), and by at most 0.03."], "outcome": "The top is a saddle that was converged on DFT's forces, with a negative curvature along its mode. DFT relaxations from its two sides gave the structures before and after it. Those could stop at 0.05 eV/Å, so either may be a shelf and no true minimum. The saddle's mode hardly changes the reacting Ir–F distance, so it's mainly another motion, such as a turn, a slide or an approach to the slab.", "top_above_the_reactants_eV": {"rev-vdW-DF2": 0.15, "r²SCAN+rVV10": 0.21, "optB88-vdW": 0.15, "RPBE": 0.3, "range": "0.15 eV, 74% of their mean size (0.06 eV without RPBE)"}, "top_above_the_free_molecule_eV": {"rev-vdW-DF2": -4.21, "r²SCAN+rVV10": -4.66, "optB88-vdW": -4.45, "RPBE": -3.12, "range": "1.54 eV, 37% of their mean size (0.45 eV without RPBE)", "signs": "agree"}, "reaction_energy_eV": {"rev-vdW-DF2": -2.66, "r²SCAN+rVV10": -2.9, "optB88-vdW": -2.6, "RPBE": -2.27, "range": "0.63 eV, 24% of their mean size (0.30 eV without RPBE)", "signs": "agree"}, "rates": {"about": "By transition-state theory, at kT/h over the highest in free energy of the top and the two sides, with no tunnelling, diffusion or count of equivalent paths. Where two fragments meet, a constant is per site, and is to be multiplied by both coverages. The adsorbate's atoms vibrate harmonically on a rigid slab, with imaginary modes and those under 50 cm⁻¹ raised to that, which understates the entropy of what is loosely bound.", "°C": [200, 300, 400], "forward": {"rev-vdW-DF2_zero_point_change_to_the_top_eV": -0.01, "rev-vdW-DF2_prefactor_over_the_top_at_300_°C_per_s": "2.6e+12", "log10_rate_constant_per_s": {"rev-vdW-DF2": [11.0, 11.2, 11.4], "r²SCAN+rVV10": [10.3, 10.7, 10.9], "optB88-vdW": [10.9, 11.2, 11.4], "RPBE": [9.3, 9.8, 10.2], "range": [1.7, 1.4, 1.2], "range_without_RPBE": [0.7, 0.5, 0.5]}}, "backward": {"rev-vdW-DF2_zero_point_change_to_the_top_eV": -0.01, "rev-vdW-DF2_prefactor_over_the_top_at_300_°C_per_s": "4.6e+12", "log10_rate_constant_per_s": {"rev-vdW-DF2": [-17.2, -12.0, -8.3], "r²SCAN+rVV10": [-20.4, -14.6, -10.5], "optB88-vdW": [-16.5, -11.4, -7.8], "RPBE": [-14.7, -9.9, -6.6], "range": [5.7, 4.7, 3.9], "range_without_RPBE": [3.9, 3.2, 2.7]}}, "from_the_gas": {"about": "Of an ideal gas that is trapped at every collision, and then either leaves or takes this step, on 15 sites a nm².", "collisions_per_site_and_s_at_10_Pa": [4600.0, 4200.0, 3900.0], "log10_chance_per_collision": {"rev-vdW-DF2": [0.0, 0.0, 0.0], "r²SCAN+rVV10": [0.0, 0.0, 0.0], "optB88-vdW": [0.0, 0.0, 0.0], "RPBE": [0.0, 0.0, 0.0], "range": [0.0, 0.0, 0.0], "range_without_RPBE": [0.0, 0.0, 0.0]}}}, "in_rev-vdW-DF2": {"apart": {"IrF6*": "F to 1 Si (×2)", "IrF5*": "Ir to 1 Ir and 2 Si; F to 1 Si (×2)", "F*": "F to 1 Si"}, "along_the_path": {"before": {"eV_against_the_top_on_the_structures_mesh": -0.15, "parting_Ir1–F6_Å": 1.98, "bonded": "F to 1 Si (×2)"}, "top": {"eV_against_the_top_on_the_structures_mesh": 0.0, "parting_Ir1–F6_Å": 2.05, "bonded": "Ir to 1 Ir; F to 1 Si (×2)"}, "after": {"eV_against_the_top_on_the_structures_mesh": -2.2, "parting_Ir1–F6_Å": 4.02, "bonded": "Ir to 1 Ir and 1 Si; F to 1 Si (×3)"}}, "at_the_top": {"bonds_to_the_slab_Å": {"Ir1–Ir(s)": [3.08], "F2–Si(s)": [1.67], "F4–Si(s)": [1.67]}, "own_bonds_Å": {"Ir1–F2": 2.28, "Ir1–F3": 1.89, "Ir1–F4": 2.27, "Ir1–F5": 1.9, "Ir1–F6": 2.05, "Ir1–F7": 1.89}, "bader_charge_e": -2.05, "bader_charges_e": {"Ir1": 1.76, "F2": -0.81, "F3": -0.5, "F4": -0.81, "F5": -0.53, "F6": -0.65, "F7": -0.51}, "work_function_eV": {"clean": 4.95, "with_it": 6.36}, "d_band_centre_of_the_bonded_atoms_when_clean_eV": -2.14, "moment_of_the_cell_μB": 0.17, "largest_move_of_a_slab_atom_Å": 0.15, "wavenumbers_cm-1": "53i 42 59 67 87 102 146 173 197 199 212 241 245 252 259 363 548 554 602 616 618", "structure_Å": "Ir1 0.00 0.00 2.45; F2 -2.18 -0.22 1.81; F3 -0.48 -1.62 3.28; F4 0.49 2.11 1.76; F5 -0.97 1.11 3.65; F6 1.15 -1.31 1.36; F7 1.70 0.29 3.23; Ir(s) 0.01 0.02 -0.63; Si(s) -2.28 -0.24 0.15; Si(s) 0.23 2.33 0.12"}}, "notes": ["IrF6* is taken as it lands from the gas, with no full bond from its Ir to the slab. A form with one may be much lower, and may be the one in which it lands on another face."], "doubts": ["Some of these results are doubtful; see the notes after them."], "notes_on_the_results": {"doubts": ["On PET-MAD the molecule broke as it landed in 21 of 112 tries, so it probably also has a faster way to split than this one."]}, "run_times": ["a search for a fragment's poses with the learned potential PET-MAD (103 atoms): 620 s on 16 vCPUs (AMD EPYC).", "a search for a step's saddles with the learned potential PET-MAD (103 atoms): 1,423 s on 16 vCPUs (AMD EPYC).", "rev-vdW-DF2 search for a saddle and its ends in our DFT code, with the learned potential PET-MAD choosing the steps, 2 runs (103 atoms): 4,573 to 5,915 s each on 16 vCPUs (Intel Xeon).", "rev-vdW-DF2 relaxation of a slab in our DFT code (96 atoms): 55 s on 16 vCPUs (AMD EPYC).", "rev-vdW-DF2 single point on a slab in our DFT code, with a search for lower electronic states, 3 runs (96 to 103 atoms): 29 to 1,350 s each on 16 vCPUs (AMD EPYC, Intel Xeon).", "r²SCAN+rVV10 single point on a slab in our DFT code, with a search for lower electronic states, 2 runs (96 to 103 atoms): 116 to 304 s each on 16 vCPUs (AMD EPYC).", "optB88-vdW single point on a slab in our DFT code, with a search for lower electronic states, 2 runs (96 to 103 atoms): 31 to 40 s each on 16 vCPUs (AMD EPYC).", "RPBE single point on a slab in our DFT code, with a search for lower electronic states, 2 runs (96 to 103 atoms): 21 to 42 s each on 16 vCPUs (AMD EPYC).", "searches for saddles and their ends with a learned potential, and not DFT (103 atoms): 33 s on one shared H100.", "rev-vdW-DF2 force constants of an adsorbate by finite differences in our DFT code, 2 runs (103 atoms): 787 to 1,032 s each on 16 vCPUs (AMD EPYC)."]}